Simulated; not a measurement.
{"formula": "Zr2AgC", "space_group": "Cmcm", "property": "plasma frequency and Fermi velocity", "method": {"name": "r²SCAN", "program": "The DFT code and BoltzTraP2 26.3.1", "known_error": "In our tests on 28 metals, its plasma frequencies missed the measured ones by 13% in the median and were mostly too high, most of all in the magnets Fe and FeSn, at 1.7 and 2.6 times the measured."}, "notes": ["BoltzTraP2 interpolated the bands from 704 irreducible k-points. The sums over the Fermi surface are at 300 K, without spin–orbit coupling. The plasma frequency is Drude's, unscreened. All electrons are taken to have one mean free path λ, which isn't calculated. Correlations that make electrons heavier are left out."], "structure": {"cell": {"a": 3.28, "b": 17.525, "c": 4.697}, "sites": [["Zr", "4c", 0, 0.1069, 0.25], ["Zr", "4c", 0, 0.2888, 0.25], ["Ag", "4c", 0, 0.4573, 0.25], ["C", "4c", 0, 0.6962, 0.25]], "relaxed_in": "r²SCAN", "starting_structure": "a calculated one from the Open Quantum Materials Database"}, "values": {"plasma_frequency_eV": 3.02, "rms_fermi_velocity_1e5_m_per_s": 2.92, "resistivity_times_mean_free_path_1e-16_ohm_m2": 18.2, "lowest_plasma_frequency_eV": 2.46, "highest_plasma_frequency_eV": 3.44, "resistivity_times_mean_free_path_along_best_axis_1e-16_ohm_m2": 15.5, "resistivity_times_mean_free_path_along_worst_axis_1e-16_ohm_m2": 25.5}, "ground_state": {"method": "r²SCAN", "program": "dft", "energy_above_hull_meV_per_atom": 2, "magnetic_order": "none"}, "notes_on_the_results": {"notes": ["The plasma frequency is 3.44 eV along a, 3.06 along c and 2.46 along b, with a root mean square of 3.02. On their own k-mesh, these sums have 0.69 states per eV and atom at the Fermi level.", "The resistivity times λ is 15.5 × 10⁻¹⁶ Ω m² along c, 16.3 along a and 25.5 along b, with a harmonic mean of 18.2."]}, "run_times": {"this_property": ["r²SCAN single point with band energies (8 atoms, 336 k-points, bands at 108 k-points): 16 s on 4 vCPUs (AMD EPYC).", "r²SCAN single point with band energies, 4 runs (8 atoms, 336 k-points): from 11 s (bands at 320 k-points) to 19 s (bands at 704 k-points) on 16 vCPUs (AMD EPYC), summing to 57 s.", "BoltzTraP2, band interpolation and Boltzmann transport, 3 runs (8 atoms, 6 bands): from 3 s (108 irreducible k-points) to 4 s (704 irreducible k-points) on 4 vCPUs (AMD EPYC), summing to 11 s.", "Together these used 17 vCPU-minutes."]}}